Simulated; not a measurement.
{"formula": "BaCaSn", "space_group": "Pnma", "property": "spin–orbit splittings at the band edges", "method": {"name": "r²SCAN with spin–orbit coupling", "program": "dft", "known_error": "In our tests on 11 semiconductors with no atom heavier than tellurium, r²SCAN's split-off energies were typically 5% under the measured ones (in Carrier and Wei, arXiv:cond-mat/0403409), while its gaps are usually too narrow, and its spin splittings have had only one test against measurement (Sakano et al., arXiv:1205.3005)."}, "notes": ["The bands, and so the gap, were made self-consistent with spin–orbit coupling, with no atom moved.", "The crystal has an inversion, which with time reversal keeps every level twofold, so no band's spins are split.", "Coordinates of k are in the reciprocal axes of the conventional cell."], "values": {"r²SCAN_gap_without_the_coupling_eV": 0.51, "r²SCAN_gap_with_the_coupling_eV": 0.47, "valence_top_at": "near k = (0, 0.05, 0)", "conduction_bottom_at": "Γ", "valence_spin_splitting_meV": 0, "valence_spin_splitting_coefficient_α_eV_Å": 0, "conduction_spin_splitting_meV": 0, "conduction_spin_splitting_coefficient_α_eV_Å": 0}, "structure": {"cell": {"a": 8.898, "b": 5.318, "c": 9.674}, "sites": [["Ba", "4c", 0.0207, 0.25, 0.1818], ["Ca", "4c", 0.1441, 0.25, 0.5728], ["Sn", "4c", 0.2768, 0.25, 0.8929]], "relaxed_in": "r²SCAN", "starting_structure": "a calculated one from the Materials Project"}, "ground_state": {"method": "r²SCAN", "program": "dft", "energy_above_hull_meV_per_atom": 0, "magnetic_order": "none"}, "notes_on_the_results": {"notes": ["Without the coupling, neither edge is a threefold level that lies clear of the other bands, so no split-off energy is given.", "The remaining notes are on the crystal's structure and ground state.", "At its size, the gap in r²SCAN is typically 20 to 40% too narrow, by our tests, and can be under half the real one."]}, "run_times": {"this_property": ["r²SCAN+SOC single point with band energies (12 atoms, 45 k-points, with a search for the band edges over many further k-points): 23 s on 16 vCPUs (AMD EPYC)."]}}